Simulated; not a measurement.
{"formula": "Eu2CmTaO6", "space_group": "P2_1/c", "property": "electric field gradients and quadrupole couplings", "method": {"name": "r²SCAN", "program": "dft", "known_error": "In our tests on 74 crystals, none a known magnet or with a U, 83 quadrupole couplings lay typically 10% from the measured ones, but small ones can be far off, and in four salts with nearly degenerate d orbitals Fe's Mössbauer splittings were mostly 1.6 to 3 times too large."}, "notes": ["The gradients are for atoms at rest. Vzz is the tensor's principal value of largest size. A coupling is the size of eQVzz/h, for the isotope's tabulated quadrupole moment Q (Stone, IAEA, INDC(NDS)-0833, 2021). A site's number counts its element's sites in the structure's order.", "Spin–orbit coupling is left out, which can move the gradients at and beside Eu, Cm and Ta. In our tests it moved some heavy elements' by next to nothing, and Bi's in Bi₂Se₃ by over half.", "We haven't compared a gradient at Eu with measurement, so the known error doesn't cover it.", "The gradients are those of the magnetic state, whose order, uneven filling of the orbitals or slight distortion can give a site a gradient or an asymmetry that the structure's symmetry forbids. Where it makes a site's atoms differ, the largest is given. An NQR line leaves out the hyperfine field of that order, which would split it.", "The remaining notes are on the crystal's structure and ground state.", "Nearly all the compounds of Cm from which the hull is built are copies of like elements' compounds, so a missing competing phase is likelier than usual.", "r²SCAN can make the volume of a compound of divalent Eu 5% too small.", "r²SCAN puts europium's filled 4f states too high, so the real gap may be much wider than r²SCAN's.", "The ground state's two gaps alone don't show whether spin–orbit coupling has inverted the bands.", "With spin–orbit coupling a gap in r²SCAN is usually too narrow, unless the bands are inverted, so it needn't be nearer the real one than the gap without.", "r²SCAN can choose the wrong magnetic order, or give one to a crystal that really has none."], "caution": "Some of these results are doubtful; see the notes after them.", "values": {"sites": {"Eu": {"Vzz_1e21_V_per_m2": -11.6, "asymmetry": 0.46, "isotope": "151Eu", "quadrupole_coupling_size_MHz": 254, "highest_NQR_line_MHz": 73.3}, "Cm": {"Vzz_1e21_V_per_m2": null}, "Ta": {"Vzz_1e21_V_per_m2": -5.24, "asymmetry": 0.89, "isotope": "181Ta", "quadrupole_coupling_size_MHz": 402, "highest_NQR_line_MHz": 78.8}, "O1": {"Vzz_1e21_V_per_m2": -0.62, "asymmetry": 0.24, "Vzz_axis": "at 82° to its shortest bond (to Ta)", "isotope": "17O", "quadrupole_coupling_size_MHz": 0.385, "highest_NQR_line_MHz": 0.114}, "O2": {"Vzz_1e21_V_per_m2": 1.25, "asymmetry": 0.46, "Vzz_axis": "at 83° to its shortest bond (to Ta)", "isotope": "17O", "quadrupole_coupling_size_MHz": 0.771, "highest_NQR_line_MHz": 0.223}, "O3": {"Vzz_1e21_V_per_m2": -1.26, "asymmetry": 0.76, "Vzz_axis": "at 88° to its shortest bond (to Ta)", "isotope": "17O", "quadrupole_coupling_size_MHz": 0.783, "highest_NQR_line_MHz": 0.216}}}, "structure": {"cell": {"a": 5.805, "b": 5.985, "c": 10.103, "beta": 124.74}, "sites": [["Eu", "4e", 0.2644, 0.051, 0.7493], ["Cm", "2a", 0, 0, 0], ["Ta", "2d", 0.5, 0, 0.5], ["O", "4e", 0.1675, 0.0372, 0.2714], ["O", "4e", 0.2751, 0.6862, 0.0518], ["O", "4e", 0.3792, 0.2244, 0.0594]], "relaxed_in": "r²SCAN", "starting_structure": "a guess, made by putting other elements into another crystal's structure, with its cell estimated from like compounds, by learned potentials and a fit to DFT's volumes"}, "ground_state": {"method": "r²SCAN", "program": "dft", "energy_above_hull_meV_per_atom": 12, "magnetic_order": "ferrimagnetic", "kind_of_order_is_decided_in_this_method": false}, "notes_on_the_results": {"notes": ["In 10²¹ V/m², Vzz comes out as +10.7 (asymmetry 0.49) at Cm. That isn't given as a value, since the f shell may be partly filled, and this calculation can't be relied on for which of its orbitals are filled.", "By Löwdin's projections, O1's p orbital along the axis of Vzz holds 1.66 electrons, and the two across it 1.64 each on average; O2's p orbital along the axis of Vzz holds 1.64 electrons, and the two across it 1.65 each on average; O3's p orbital along the axis of Vzz holds 1.67 electrons, and the two across it 1.64 each on average. These counts move charge from anions to cations, so they compare only between sites with like neighbours, and to about 0.03 electron. In our tests an imbalance of under 0.2 electron followed the gradient poorly.", "Where the asymmetry is near 1, Vzz's sign and axis say little.", "The remaining notes are on the crystal's structure and ground state.", "One structure of this formula that might lie lower, Eu₂CmTaO₆ (structure by analogy, space group Pc, with 20 atoms in its primitive cell), went uncalculated, so the energy above the hull may be too low.", "Going by its formulas, the lowest mixture of competing phases holds more trivalent Eu than the crystal does. r²SCAN binds that ion too weakly, and so puts the crystal too low against that mixture.", "The magnetic order is undecided, since the lowest states are too close to rank with confidence.", "The gap depends on the order: in r²SCAN and on the same k-points, another state, with opposed spins and no net moment, has a gap that is 0.21 eV wider."]}, "run_times": {"this_property": ["r²SCAN single point with electric field gradients (20 atoms, 160 k-points, spin-polarised): 2.2 min on 16 vCPUs (Intel Xeon).", "r²SCAN single point (20 atoms, 160 k-points, spin-polarised): 52 s on 16 vCPUs (AMD EPYC).", "Together these used 49 vCPU-minutes."]}}